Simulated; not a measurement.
{"formula": "ZrNb5C4", "space_group": "C2/m", "property": "electric field gradients and quadrupole couplings", "method": {"name": "r²SCAN", "program": "dft", "known_error": "In our tests on 74 crystals, 83 quadrupole couplings of various elements lay typically 10% from the measured ones, and within 25% four times in five, though small ones can be far off."}, "notes": ["The gradients are for atoms at rest. Vzz is the tensor's principal value of largest size. A coupling is the size of eQVzz/h, for the isotope's tabulated quadrupole moment Q (Stone, IAEA, INDC(NDS)-0833, 2021). A site's number counts its element's sites in the structure's order."], "caution": "Some of these results are doubtful; see the notes after them.", "structure": {"cell": {"a": 13.815, "b": 3.164, "c": 6.38, "beta": 104.6}, "sites": [["Zr", "2a", 0, 0, 0], ["Nb", "2c", 0, 0, 0.5], ["Nb", "4i", 0.331, 0, 0.6744], ["Nb", "4i", 0.3352, 0, 0.1533], ["C", "4i", 0.1707, 0, 0.089], ["C", "4i", 0.4946, 0, 0.7364]], "relaxed_in": "r²SCAN", "starting_structure": "a calculated one from the Alexandria database"}, "values": {"sites": {"Zr": {"Vzz_1e21_V_per_m2": -0.71, "asymmetry": 0.93, "isotope": "91Zr", "quadrupole_coupling_size_MHz": 3.03, "highest_NQR_line_MHz": 0.811}, "Nb1": {"Vzz_1e21_V_per_m2": 12.3, "asymmetry": 0.08, "Vzz_axis": "at 88° to its shortest bond (to C)", "isotope": "93Nb", "quadrupole_coupling_size_MHz": 94.9, "highest_NQR_line_MHz": 15.8}, "Nb2": {"Vzz_1e21_V_per_m2": 3.45, "asymmetry": 0.59, "Vzz_axis": "at 30° to its shortest bond (to C)", "isotope": "93Nb", "quadrupole_coupling_size_MHz": 26.7, "highest_NQR_line_MHz": 4.32}, "Nb3": {"Vzz_1e21_V_per_m2": -5.42, "asymmetry": 0.13, "Vzz_axis": "towards a neighbouring C", "isotope": "93Nb", "quadrupole_coupling_size_MHz": 42.0, "highest_NQR_line_MHz": 6.98}, "C1": {"Vzz_1e21_V_per_m2": 0.32, "asymmetry": 0.07}, "C2": {"Vzz_1e21_V_per_m2": 0.27, "asymmetry": 0.57}}}, "ground_state": {"method": "r²SCAN", "program": "dft", "energy_above_hull_meV_per_atom": 86, "magnetic_order": "none"}, "notes_on_the_results": {"notes": ["By Löwdin's projections, Nb1's d orbitals hold 4.04 electrons, and dxy + dx²−y² − (dxz + dyz)/2 − dz² is −0.28, with z along the axis of Vzz; Nb2's d orbitals hold 4.04 electrons, and dxy + dx²−y² − (dxz + dyz)/2 − dz² is +0.08, with z along the axis of Vzz; Nb3's d orbitals hold 4.03 electrons, and dxy + dx²−y² − (dxz + dyz)/2 − dz² is +0.04, with z along the axis of Vzz. These counts move charge from anions to cations, so they compare only between sites with like neighbours, and to about 0.03 electron. A positive imbalance makes Vzz more positive, but uneven p orbitals, which aren't counted, often outweigh it.", "At Zr, C1 and C2, a coarser mesh of k-points may change the gradient by up to a quarter, or by 0.04 × 10²¹ V/m² where it is small.", "Where the asymmetry is near 1, Vzz's sign and axis say little."]}, "run_times": {"this_property": ["r²SCAN single point with electric field gradients, 2 runs (10 atoms): 14 s (1,440 k-points) and 32 s (3,159 k-points) on 16 vCPUs (AMD EPYC).", "r²SCAN single point (10 atoms, 756 k-points): 13 s on 16 vCPUs (AMD EPYC).", "Together these used 16 vCPU-minutes."]}}